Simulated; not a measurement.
{"formula": "CeAuPb", "space_group": "P6_3/mmc", "property": "electric field gradients and quadrupole couplings", "method": {"name": "r²SCAN", "program": "dft", "known_error": "These runs use the DFT code's usual PAW data, as the ground state did."}, "notes": ["The gradients are for atoms at rest. Vzz is the tensor's principal value of largest size. A coupling is the size of eQVzz/h, for the isotope's tabulated quadrupole moment Q (Stone, IAEA, INDC(NDS)-0833, 2021).", "Spin–orbit coupling is left out, which can move the gradients at and beside Ce, Au and Pb. In our tests it moved some heavy elements' by next to nothing, and Bi's in Bi₂Se₃ by over half.", "We haven't compared a gradient at Pb with measurement, so the known error doesn't cover it.", "The gradients are those of the magnetic state, whose order, uneven filling of the orbitals or slight distortion can give a site a gradient or an asymmetry that the structure's symmetry forbids. Where it makes a site's atoms differ, the largest is given. An NQR line leaves out the hyperfine field of that order, which would split it.", "The remaining notes are on the crystal's structure and ground state.", "A real form can lie above another if it is made at high pressure or temperature. DFT can also misrank two forms, as r²SCAN puts rutile above anatase, and hcp Co above bcc.", "r²SCAN leaves the 4f electron of trivalent Ce at the Fermi level, which can make an insulator a metal. A partly filled 4f shell has several states in r²SCAN, and a calculation can end in one that is up to 0.1 eV per atom above the lowest.", "r²SCAN can give a metal moments that are too large, or that the real one lacks, and can choose the wrong order."], "caution": "Some of these results are doubtful; see the notes after them.", "structure": {"cell": {"a": 4.843, "c": 7.887}, "sites": [["Ce", "2a", 0, 0, 0], ["Au", "2c", "1/3", "2/3", 0.25], ["Pb", "2d", "1/3", "2/3", 0.75]], "relaxed_in": "r²SCAN", "starting_structure": "a calculated one from the Materials Project"}, "values": {"sites": {"Ce": {"Vzz_1e21_V_per_m2": null}, "Au": {"Vzz_1e21_V_per_m2": 21.5, "asymmetry": 0.02, "Vzz_axis": "along c", "isotope": "197Au", "quadrupole_coupling_size_MHz": 284, "highest_NQR_line_MHz": 142}, "Pb": {"Vzz_1e21_V_per_m2": -11.1, "asymmetry": 0.02}}}, "ground_state": {"method": "r²SCAN", "program": "dft", "energy_above_hull_meV_per_atom": 109, "magnetic_order": "antiferromagnetic", "kind_of_order_is_decided_in_this_method": false}, "notes_on_the_results": {"notes": ["In 10²¹ V/m², Vzz comes out as −2.06 (asymmetry 0.20) at Ce. That isn't given as a value, since the f shell may be partly filled, and this calculation can't be relied on for which of its orbitals are filled.", "By Löwdin's projections in the DFT code, Au's d orbitals hold 9.64 electrons, and dxy + dx²−y² − (dxz + dyz)/2 − dz² is −0.08, with z along the axis of Vzz. These counts move charge from anions to cations, so they compare only between sites with like neighbours, and to about 0.03 electron. A positive imbalance makes Vzz more positive, but uneven p orbitals, which aren't counted, often outweigh it.", "The gradient at Au is less sure than the known error says. Those of linear gold(I) were 11 to 38% too small, and those of square-planar gold(III) up to 1.9 mm/s off, most of all where the measured one is near zero.", "At Pb, a coarser mesh of k-points may change the gradient by up to a quarter, or by 0.04 × 10²¹ V/m² where it is small.", "The remaining notes are on the crystal's structure and ground state.", "The crystal lies 109 meV per atom above another structure of this formula, one built by analogy with a form of GdAuPb, in space group F-43m.", "The magnetic order is undecided, since the states that were compared may fill their orbitals differently."]}, "run_times": {"this_property": ["r²SCAN single point with electric field gradients (12 atoms, 600 k-points, spin-polarised): 3.3 min on 16 vCPUs (Intel Xeon).", "r²SCAN single point with electric field gradients on a coarser k-mesh as a check (12 atoms, 300 k-points, spin-polarised): 4.6 min on 4 vCPUs (Intel Xeon).", "r²SCAN single point (12 atoms, 350 k-points, spin-polarised): 2.3 min on 16 vCPUs (AMD EPYC).", "Together these used 1.8 vCPU-hours."]}}